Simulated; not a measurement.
{"formula": "MgIrCu", "space_group": "Imma", "property": "optical response and colour of a metal", "method": {"name": "r²SCAN", "program": "dft", "known_error": "In our tests on 21 metals, its reflectance near 633 nm missed the measured one by 4 percentage points in the median, but by 19 to 28 in copper, TiN and AuAl₂, and in an earlier test by 38 in VN."}, "notes": ["The spectrum is that of independent particles, without local fields or spin–orbit coupling. The free electrons' damping isn't calculated, but taken as 0.1 eV. The transitions between bands are smeared by 0.1 eV, and their lifetimes, which would smooth peaks and dips, are left out.", "A reflectance is a flat surface's at normal incidence, and the colour is that of its mirror reflection in daylight. They and ε are means over polarisations. The film is free-standing and has that mean ε, and the sunlight is AM1.5G. The sphere is far smaller than the wavelength, and a value for a range is a mean over photon energy.", "r²SCAN puts the filled d bands of Cu too high, so any transitions from them begin too low, in a true metal by some tenths of an eV. These are the figures of the magnetic order that is given, and can change much with that order. The plasma energy and colour can be far off if the moments are false.", "The lowest plasmon is taken as the first energy at which ε₁ rises through zero with an ε₂ under 2, or under 5 if that zero is sharp. The strongest peak of energy loss can lie far higher. Over 8 eV ε₁ often grazes zero, so the plasmon can be many eV wide, and another zero could have counted. Its energy hasn't been tested against measurement.", "The remaining notes are on the crystal's structure and ground state.", "The magnetic orders were compared without spin–orbit coupling, which is strong on Ir, and can change which is lowest."], "caution": "The crystal's structure or ground state is in some doubt; see the notes after the results.", "structure": {"cell": {"a": 4.845, "b": 5.204, "c": 7.153}, "sites": [["Mg", "4e", 0, 0.25, 0.6298], ["Ir", "4a", 0, 0, 0], ["Cu", "4c", 0.25, 0.25, 0.25]], "relaxed_in": "r²SCAN", "starting_structure": "a calculated one from the Alexandria database"}, "values": {"unscreened_plasma_energy_of_free_electrons_eV": 4.68, "least_unscreened_plasma_energy_over_polarisations_eV": 3.72, "polarisation_of_plasmon_and_onset": "along b", "lowest_plasmon_eV": 17.12, "interband_onset_eV": null, "reflectance_percent": {"450 nm": 55, "550 nm": 54, "633 nm": 58, "650 nm": 59}, "permittivity_at_633_nm": {"ε1": -3.9, "ε2": 17}, "interband_ε2": {"0.5 eV": 63, "0.75 eV": 41, "1 eV": 34, "1.25 eV": 26, "1.5 eV": 21, "2 eV": 17, "3 eV": 13, "5 eV": 6.3}, "plasmonic_quality_−ε1/ε2_at_633_nm": 0.22, "colour_CIELAB": {"L*": 79, "a*": 1, "b*": 0, "C*": 1}, "sunlight_absorbed_by_an_opaque_piece_percent": 38, "daylight_through_a_10_nm_film_percent": 26, "width_of_hyperbolic_range_eV": 0.0, "absorption_of_a_small_sphere_in_water_um2_per_um3": {"400 to 700 nm": 18, "700 to 1350 nm": 5.1}, "mean_interband_ε2_from_800_to_2500_nm": 35}, "ground_state": {"method": "r²SCAN", "program": "dft", "energy_above_hull_meV_per_atom": 43, "magnetic_order": "ferromagnetic"}, "notes_on_the_results": {"notes": ["The free electrons' plasma energy is 4.68 eV (3.7 along a, 5.7 along b and 4.3 along c). The plasmon is given for light polarised along b, where the crystal conducts best. That polarisation's ε₁ first rises through zero at 3.47 eV, but with an ε₂ of 7.6 that is too damped to count as a plasmon. The lowest zero that is sharp, or has little loss, is the plasmon at 17.12 eV.", "For light polarised along b, the ε₂ of the transitions between bands is already over 1 at 0.3 eV, the lowest energy that is looked at, so no onset is given. A clear window, in which it stays under 1 just above the plasmon, is looked for only where the plasmon lies under 5 eV.", "At 633 nm, by axis, ε is 3.1 + 20i along a, −6.6 + 14i along b and −8.0 + 19i along c. Depending on the polarisation, it reflects 51% along a, 59% along b and 62% along c, a contrast of 11 points.", "The absorption of a small sphere of it in water has no strong, clear peak between 0.5 and 5 eV, but rises to 70 μm² per μm³ by 5 eV. The sphere's plasmon needs ε₁ near −3.5 and a small ε₂.", "From 1.21 eV to 2.76 eV, ε₁ is negative for one polarisation and positive for another, and that is the widest of several such stretches. But to count as hyperbolic it has to be larger in size than ε₂ in both, and no such range is 0.05 eV wide. Within that stretch it comes nearest at 1.52 eV, where ε is 7.3 + 20i along a, −14 + 18i along b and −9.3 + 27i along c.", "The remaining notes are on the crystal's structure and ground state.", "DFT often gives a metal weak moments that the real one lacks, so this one's may not be real.", "Spin–orbit coupling takes the ground state's largest spin moment from 0.29 to 0.20 μB."]}, "run_times": {"this_property": ["r²SCAN single point with independent-particle optics (6 atoms, 10×10×10 k-mesh, 87 bands, k·p interpolation between the k-points, spin-polarised): 4.8 min on 4 vCPUs (Intel Xeon)."]}}